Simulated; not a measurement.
{"material": "Pt(111) on MgCO₃(10−14) (calcite structure)", "family": "metal films on oxides and halides", "design": {"metal": "Pt(111)", "substrate": "MgCO3(10-14)"}, "interface": "Pt(111) on MgCO₃(10−14) (calcite structure)", "metal_structure": "fcc", "model": "A clean film on a clean face, at 0 K. It is strained to a common cell with at least six of its atoms to a layer, and never to a smaller one or a multiple of that, even where the two lattices match, so it usually meets the face at many different sites. The work of adhesion is the work to part them, or twice the metal's surface energy if that is less. The contact angle follows from it by the Young–Dupré equation.", "method": "r²SCAN+rVV10 with PAW at 450 eV, in the DFT code. The learned potential PET-MAD searched for the face's reconstruction and the film's placing, and DFT relaxed the lowest that it found, with the ceramic's lower half held and the film's outer layers rigid. There is no dipole correction. Each material's crystal and surface energy, and an insulator's band edges, were calculated once beforehand, and aren't among this design's timed runs.", "check_against_measurements": {"summary": "The work of adhesion was compared with published wetting, mostly read at second hand (Harding 1970, Ogino 1973, Li 1992, Gladkikh 2015, and others). Nearly all is of liquid drops, whose works were divided by 0.78, the median ratio of the liquids' measured tensions to the calculated surface energies. On 46 pairs, changes were 0.73 J/m² off, against 0.84 for predicting none, but changes of substrate alone were no better than predicting none, and Fe, Co and Ni on silica came out about 1 J/m² too low. So the least change is supported only for a change of metal. A single contact angle, fitted to all pairs, does better, at 0.60. Pairs that reacted in the laboratory were left out, though some are allowed here, such as Ti on MgO. The angle was not scored, and the height and the barrier are unchecked. Three pairs that were found later, on Y₂O₃ and BaTiO₃, were missed by 0.4 to 0.6 J/m², and leave those figures nearly as they are. Only 16 of the listed crystals were compared, so the rest are unchecked, as are films of Sb, Bi and compounds.", "properties": {"work of adhesion": {"bar": "missed, with an error in a change of 0.73 J/m² where at most 0.45 was allowed, and 73% of signs right where 80% were needed", "least_change_taken_as_resolved": "0.8 J/m²"}}, "failed": {"a work of adhesion's change between two substrates": "an error in a change of 0.68 J/m², against a bar of 0.45 and 0.60 for predicting no change"}}, "work_of_adhesion_J_per_m2": 0.55, "work_to_part_J_per_m2": 0.55, "work_to_part_before_sides_relax_J_per_m2": 0.59, "work_to_part_by_PET_MAD_J_per_m2": 0.19, "given_back_as_sides_relax_J_per_m2": {"film": 0.01, "ceramic": 0.04}, "contact_angle_degrees": 138, "metal_surface_energy_J_per_m2": 2.1, "ceramic_surface_energy_mean_of_both_faces_J_per_m2": 0.78, "first_layer_above_highest_ceramic_atom_angstrom": 2.45, "first_layer_to_nearest_ceramic_atom": {"Pt–O": {"least_angstrom": 2.38, "mean_angstrom": 3.03, "film_atoms": 10, "film_atoms_near_the_least": 1, "near_means_within_angstrom": 0.35}, "Pt–Mg": {"least_angstrom": 3.32, "mean_angstrom": 3.67, "film_atoms": 10, "film_atoms_near_the_least": 4, "near_means_within_angstrom": 0.35}, "Pt–C": {"least_angstrom": 3.25, "mean_angstrom": 3.59, "film_atoms": 10, "film_atoms_near_the_least": 3, "near_means_within_angstrom": 0.35}}, "in_the_top_angstrom_of_a_cell_of_the_bare_face": "4 O, 2 C and 2 Mg", "area_angstrom2": 67.4, "film_principal_strains": [0.0493, -0.0379], "angle_as_laid_between_film_shortest_in_plane_bond_and_face_shortest_repeat_degrees": 32.2, "k_mesh": [6, 2, 1], "electron_barrier_with_HSE06_edges_eV": 3.73, "ceramic_HSE06_gap_on_its_mesh_eV": 7.18, "barrier_range_over_the_middle_atoms_eV": 0.12, "barrier_definition": "The bulk's HSE06 conduction edge, lined up on the electrostatic potential at the slab's middle atoms, less the slab's r²SCAN+rVV10 Fermi level. The range is the span of those atoms' line-ups. That span is between single sites of a thin, relaxed slab, and isn't the mean's error. In 173 test designs the innermost atoms alone moved the mean by at most about 0.25 eV.", "bulk_HSE06_and_r2SCAN_edges_seconds_on_16_CPUs": 46, "crystals": ["MgCO₃ is indexed in R-3c, with a = 4.626 Å, c = 14.847 Å, as DFT relaxed it. It started from the Crystallography Open Database's entry 9000971, which PET-MAD relaxed first."], "structure_relaxed_by_PET_MAD": {"cell_angstrom": [[-2.48, 3.904, 0.0], [-12.293, -7.809, 0.0], [0.0, 0.0, 29.929]], "elements": ["O", "O", "O", "O", "Mg", "Mg", "C", "C", "Mg", "Mg", "O", "O", "C", "C", "O", "O", "O", "O", "O", "O", "O", "O", "O", "O", "Mg", "Mg", "C", "C", "Mg", "Mg", "C", "C", "O", "O", "O", "O", "O", "O", "O", "O", "O", "O", "O", "O", "Mg", "Mg", "C", "C", "Mg", "Mg", "C", "C", "O", "O", "O", "O", "O", "O", "O", "O", "O", "O", "O", "O", "Mg", "Mg", "C", "C", "Mg", "Mg", "C", "C", "O", "O", "O", "O", "O", "O", "O", "O", "Pt", "Pt", "Pt", "Pt", "Pt", "Pt", "Pt", "Pt", "Pt", "Pt", "Pt", "Pt", "Pt", "Pt", "Pt", "Pt", "Pt", "Pt", "Pt", "Pt", "Pt", "Pt", "Pt", "Pt", "Pt", "Pt", "Pt", "Pt", "Pt", "Pt", "Pt", "Pt", "Pt", "Pt", "Pt", "Pt", "Pt", "Pt", "Pt", "Pt"], "positions_angstrom": [[-5.08, 0.361, 5.5], [-11.227, -3.544, 5.5], [-1.242, 1.107, 5.5], [-7.388, -2.798, 5.5], [-6.741, 1.158, 6.334], [-12.888, -2.746, 6.334], [-4.025, 0.232, 6.169], [-10.171, -3.673, 6.169], [-1.225, -0.736, 6.333], [-7.371, -4.64, 6.333], [-7.746, -0.684, 6.12], [-13.892, -4.589, 6.12], [-7.056, -1.788, 6.169], [-13.202, -5.692, 6.169], [-3.32, -0.862, 6.12], [-9.466, -4.767, 6.12], [-6.007, -1.824, 6.952], [-12.153, -5.728, 6.952], [-3.612, 1.196, 6.953], [-9.758, -2.708, 6.953], [-1.302, -0.053, 8.246], [-7.448, -3.957, 8.246], [-6.155, 0.797, 8.247], [-12.302, -3.108, 8.247], [-3.045, 0.823, 8.938], [-9.191, -3.082, 8.938], [-0.252, -0.156, 8.981], [-6.398, -4.06, 8.981], [-6.103, -1.153, 8.938], [-12.25, -5.058, 8.938], [-5.802, 1.791, 8.982], [-11.948, -2.114, 8.982], [-4.01, -1.031, 8.958], [-10.156, -4.935, 8.958], [-2.045, 2.665, 8.958], [-8.191, -1.239, 8.958], [-4.763, 1.694, 9.723], [-10.909, -2.211, 9.723], [-6.044, -3.079, 9.723], [-12.191, -6.983, 9.723], [-2.451, 0.439, 10.941], [-8.568, -3.453, 10.941], [-6.183, -0.43, 10.95], [-12.338, -4.346, 10.93], [-7.926, 0.443, 11.697], [-14.076, -3.466, 11.691], [-5.162, -0.535, 11.714], [-11.305, -4.44, 11.679], [-2.388, -1.507, 11.708], [-8.525, -5.405, 11.69], [-2.097, 1.413, 11.692], [-8.222, -2.482, 11.699], [-2.786, 2.497, 11.724], [-8.912, -1.398, 11.725], [-4.476, -1.621, 11.737], [-10.617, -5.525, 11.708], [-1.05, 1.309, 12.429], [-7.182, -2.585, 12.449], [-4.821, 0.446, 12.473], [-10.952, -3.45, 12.418], [-7.342, 0.065, 13.729], [-13.512, -3.832, 13.685], [-2.516, -0.868, 13.739], [-8.632, -4.752, 13.695], [-4.201, 0.097, 14.419], [-10.354, -3.82, 14.351], [-1.44, -0.872, 14.466], [-7.577, -4.796, 14.445], [-7.276, -1.901, 14.401], [-13.406, -5.774, 14.358], [-6.978, 1.006, 14.531], [-13.098, -2.868, 14.449], [-5.168, -1.803, 14.599], [-11.316, -5.682, 14.529], [-3.227, 1.937, 14.552], [-9.368, -1.987, 14.513], [-5.926, 0.829, 15.251], [-12.027, -3.0, 15.106], [-1.077, 0.166, 15.084], [-7.22, -3.777, 15.107], [-3.503, 2.396, 17.678], [-1.038, 1.222, 17.676], [-5.964, 0.861, 17.584], [-3.479, -0.317, 17.618], [-8.437, -0.737, 17.634], [-5.992, -1.911, 17.65], [-10.888, -2.305, 17.668], [-8.428, -3.471, 17.65], [-13.345, -3.866, 17.683], [-10.878, -5.032, 17.67], [-1.921, -0.188, 19.95], [-1.917, 2.549, 19.937], [-4.361, -1.739, 19.908], [-4.396, 0.984, 19.912], [-6.812, -3.286, 19.94], [-6.827, -0.551, 19.901], [-9.275, -4.853, 19.934], [-9.286, -2.123, 19.918], [-11.74, -6.426, 19.947], [-11.746, -3.69, 19.952], [-2.763, 1.16, 22.162], [-0.294, -0.011, 22.162], [-5.222, -0.402, 22.162], [-2.752, -1.573, 22.162], [-7.68, -1.964, 22.162], [-5.211, -3.135, 22.162], [-10.139, -3.525, 22.162], [-7.67, -4.697, 22.162], [-12.598, -5.087, 22.162], [-10.128, -6.258, 22.162], [-3.59, 2.462, 24.429], [-1.12, 1.29, 24.429], [-6.048, 0.9, 24.429], [-3.579, -0.272, 24.429], [-8.507, -0.662, 24.429], [-6.038, -1.833, 24.429], [-10.966, -2.224, 24.429], [-8.496, -3.395, 24.429], [-13.424, -3.786, 24.429], [-10.955, -4.957, 24.429]]}, "structure_relaxed_by_DFT": {"cell_angstrom": [[-2.48, 3.904, 0.0], [-12.293, -7.809, 0.0], [0.0, 0.0, 29.929]], "elements": ["O", "O", "O", "O", "Mg", "Mg", "C", "C", "Mg", "Mg", "O", "O", "C", "C", "O", "O", "O", "O", "O", "O", "O", "O", "O", "O", "Mg", "Mg", "C", "C", "Mg", "Mg", "C", "C", "O", "O", "O", "O", "O", "O", "O", "O", "O", "O", "O", "O", "Mg", "Mg", "C", "C", "Mg", "Mg", "C", "C", "O", "O", "O", "O", "O", "O", "O", "O", "O", "O", "O", "O", "Mg", "Mg", "C", "C", "Mg", "Mg", "C", "C", "O", "O", "O", "O", "O", "O", "O", "O", "Pt", "Pt", "Pt", "Pt", "Pt", "Pt", "Pt", "Pt", "Pt", "Pt", "Pt", "Pt", "Pt", "Pt", "Pt", "Pt", "Pt", "Pt", "Pt", "Pt", "Pt", "Pt", "Pt", "Pt", "Pt", "Pt", "Pt", "Pt", "Pt", "Pt", "Pt", "Pt", "Pt", "Pt", "Pt", "Pt", "Pt", "Pt", "Pt", "Pt"], "positions_angstrom": [[-5.08, 0.361, 5.5], [-11.227, -3.544, 5.5], [-1.242, 1.107, 5.5], [-7.388, -2.798, 5.5], [-6.741, 1.158, 6.334], [-12.888, -2.746, 6.334], [-4.025, 0.232, 6.169], [-10.171, -3.673, 6.169], [-1.225, -0.736, 6.333], [-7.371, -4.64, 6.333], [-7.746, -0.684, 6.12], [-13.892, -4.589, 6.12], [-7.056, -1.788, 6.169], [-13.202, -5.692, 6.169], [-3.32, -0.862, 6.12], [-9.466, -4.767, 6.12], [-6.007, -1.824, 6.952], [-12.153, -5.728, 6.952], [-3.612, 1.196, 6.953], [-9.758, -2.708, 6.953], [-1.302, -0.053, 8.246], [-7.448, -3.957, 8.246], [-6.155, 0.797, 8.247], [-12.302, -3.108, 8.247], [-3.045, 0.823, 8.938], [-9.191, -3.082, 8.938], [-0.252, -0.156, 8.981], [-6.398, -4.06, 8.981], [-6.103, -1.153, 8.938], [-12.25, -5.058, 8.938], [-5.802, 1.791, 8.982], [-11.948, -2.114, 8.982], [-4.01, -1.031, 8.958], [-10.156, -4.935, 8.958], [-2.045, 2.665, 8.958], [-8.191, -1.239, 8.958], [-4.763, 1.694, 9.723], [-10.909, -2.211, 9.723], [-6.044, -3.079, 9.723], [-12.191, -6.983, 9.723], [-2.444, 0.439, 10.924], [-8.564, -3.457, 10.919], [-6.175, -0.43, 10.933], [-12.33, -4.344, 10.912], [-7.912, 0.441, 11.697], [-14.064, -3.466, 11.691], [-5.15, -0.535, 11.698], [-11.292, -4.44, 11.66], [-2.38, -1.504, 11.71], [-8.514, -5.403, 11.688], [-2.088, 1.417, 11.672], [-8.214, -2.481, 11.674], [-2.778, 2.502, 11.698], [-8.903, -1.396, 11.692], [-4.464, -1.622, 11.713], [-10.606, -5.526, 11.682], [-1.039, 1.315, 12.406], [-7.173, -2.586, 12.422], [-4.809, 0.445, 12.456], [-10.936, -3.45, 12.397], [-7.33, 0.058, 13.695], [-13.483, -3.828, 13.654], [-2.494, -0.858, 13.707], [-8.607, -4.737, 13.657], [-4.179, 0.09, 14.41], [-10.328, -3.823, 14.329], [-1.413, -0.862, 14.435], [-7.554, -4.789, 14.416], [-7.255, -1.901, 14.368], [-13.39, -5.764, 14.331], [-6.958, 1.006, 14.49], [-13.068, -2.857, 14.415], [-5.154, -1.803, 14.544], [-11.291, -5.673, 14.483], [-3.203, 1.943, 14.514], [-9.345, -1.982, 14.467], [-5.907, 0.837, 15.203], [-11.992, -2.98, 15.061], [-1.042, 0.178, 15.037], [-7.205, -3.777, 15.088], [-3.521, 2.373, 17.68], [-1.059, 1.196, 17.663], [-5.976, 0.848, 17.583], [-3.496, -0.337, 17.63], [-8.44, -0.744, 17.654], [-5.986, -1.912, 17.658], [-10.917, -2.318, 17.669], [-8.448, -3.487, 17.654], [-13.368, -3.891, 17.679], [-10.897, -5.053, 17.666], [-1.919, -0.183, 19.921], [-1.924, 2.547, 19.921], [-4.363, -1.744, 19.883], [-4.398, 0.982, 19.9], [-6.825, -3.292, 19.91], [-6.828, -0.552, 19.893], [-9.282, -4.86, 19.911], [-9.292, -2.124, 19.905], [-11.746, -6.429, 19.916], [-11.753, -3.692, 19.924], [-2.768, 1.17, 22.125], [-0.298, -0.001, 22.125], [-5.226, -0.392, 22.125], [-2.757, -1.563, 22.125], [-7.685, -1.954, 22.125], [-5.215, -3.125, 22.125], [-10.143, -3.515, 22.125], [-7.674, -4.687, 22.125], [-12.602, -5.077, 22.125], [-10.132, -6.248, 22.125], [-3.594, 2.472, 24.392], [-1.125, 1.3, 24.392], [-6.053, 0.91, 24.392], [-3.584, -0.262, 24.392], [-8.512, -0.652, 24.392], [-6.042, -1.823, 24.392], [-10.97, -2.214, 24.392], [-8.501, -3.385, 24.392], [-13.429, -3.776, 24.392], [-10.959, -4.947, 24.392]]}, "run_times": ["search of a film's placings with PET-MAD (120 atoms): 85 s on 16 vCPUs (AMD EPYC).", "r²SCAN+rVV10 relaxation of a slab, 5 runs (40 to 120 atoms): 63 to 278 s each on 16 vCPUs (AMD EPYC).", "r²SCAN+rVV10 levels of a slab (120 atoms): 109 s on 16 vCPUs (Intel Xeon)."]}